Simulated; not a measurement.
{"formula": "MgNbAu2", "space_group": "P4/mmm", "property": "relaxed structure and formation energy", "method": {"name": "r²SCAN", "program": "our DFT code", "known_error": "On alloys and other crystals with few anions or none in our tests, it missed measured formation enthalpies by 0.05 eV per atom and volumes by 1.5% on average. Its competing phases and elements may have used any of our builds. Put on one zero, their energies agreed within 0.13 meV per atom in nine of ten, but about one magnetic run in fifty ended in another state."}, "notes": ["A learned potential took the relaxation's first steps, and DFT finished it. No distortion of lower symmetry was looked for, except any that an order of spins or orbitals brings, so the crystal may be unstable against one.", "The values with spin–orbit coupling rest on a further run, with no atom moved. All the others leave it out. In our tests on six compounds, our DFT code and VASP differed by 0.01 eV per atom on average in the coupling's effect on the formation energy.", "The hull is built from a list of measured and predicted phases of these elements, in the same method. Most of those were relaxed by a learned potential and then loosely by DFT, which in a few left the potential's cell as it was.", "In our tests the cohesive energies of 22 transition metals missed by 0.4 eV per atom on average, and a compound carries its elements' errors in proportion.", "The states at the Fermi level are averaged over about 0.1 eV.", "The formation energy is relative to hcp Mg, bcc Nb and fcc Au.", "Our list of phases has no other structure of this formula, so none was compared."], "values": {"formation_energy_eV_per_atom": -0.327, "energy_above_hull_meV_per_atom": 77, "cohesive_energy_eV_per_atom": 4.07, "band_gap_eV": 0.0, "states_at_fermi_level_per_eV_per_atom": 0.66, "unenhanced_sommerfeld_coefficient_mJ_per_K2_per_mol_of_atoms": 1.56, "density_g_per_cm3": 12.21, "volume_Å3_per_atom": 17.38, "magnetic_order": "none", "formation_energy_with_spin_orbit_eV_per_atom": -0.351, "band_gap_with_spin_orbit_eV": 0.0, "states_at_fermi_level_with_spin_orbit_per_eV_per_atom": 0.68, "dimensions_of_bonding": 3, "is_polar": false, "nearest_neighbours_Å": {"Mg–Au": 2.85, "Nb–Au": 2.89}, "neighbours": {"Mg": "8 Au at 2.85 Å and 4 Mg at 2.99 Å [cuboctahedron]", "Nb": "8 Au at 2.89 Å and 4 Nb at 2.99 Å [cuboctahedron]", "Au": "4 Mg at 2.85 Å, 4 Nb at 2.89 Å and 4 Au at 2.99 Å [cuboctahedron]"}, "shortest_distances_of_other_pairs_Å": {"Mg–Nb": 3.88}, "lowest_mixture_of_other_formulas": [{"formula": "Mg2Au3", "space_group": "I4/mmm", "share_of_atoms": 0.417, "formation_energy_eV_per_atom": -0.533, "structure_is_from": "Alexandria"}, {"formula": "Nb3Au2", "space_group": "I4/mmm", "share_of_atoms": 0.417, "formation_energy_eV_per_atom": -0.193, "structure_is_from": "the Materials Project"}, {"formula": "MgAu", "space_group": "Pm-3m", "share_of_atoms": 0.167, "formation_energy_eV_per_atom": -0.61, "structure_is_from": "the Materials Project"}], "energy_above_that_mixture_meV_per_atom": 77}, "structure": {"cell": {"a": 2.994, "c": 7.752}, "sites": [["Mg", "1a", 0, 0, 0], ["Nb", "1b", 0, 0, 0.5], ["Au", "2h", 0.5, 0.5, 0.2454]], "relaxed_in": "r²SCAN", "before_relaxation": {"source": "a calculated one from the Alexandria database", "space_group": "P4/mmm", "cell": {"a": 3.022, "c": 7.801}, "sites": [["Mg", "1a", 0, 0, 0], ["Nb", "1b", 0, 0, 0.5], ["Au", "2h", 0.5, 0.5, 0.2452]]}}, "notes_on_the_results": {"notes": ["No lower state came from starting with parallel or opposed spins."]}, "run_times": {"relaxation_and_ground_state": ["The learned potential PET-MAD, first guess at the structure, which DFT may not use (4 atoms): 14 s on 4 vCPUs (AMD EPYC).", "Our DFT code, r²SCAN single point, 11 runs: from 4 s (4 atoms, 432 k-points, light settings) to 23 s (8 atoms, 288 k-points, spin-polarised, light settings) on 4 vCPUs (Intel Xeon), summing to 2.1 min.", "Our DFT code, r²SCAN relaxation (4 atoms, 588 k-points, 5 steps): 8 s on 4 vCPUs (Intel Xeon).", "Our DFT code, r²SCAN relaxation (4 atoms, 2,904 k-points, 7 steps): 17 s on 16 vCPUs (Intel Xeon).", "Our DFT code, r²SCAN single point with band energies (4 atoms, 648 k-points, bands at 286 k-points): 10 s on 4 vCPUs (Intel Xeon).", "Our DFT code, r²SCAN single point with density of states (4 atoms, 2,000 k-points): 16 s on 4 vCPUs (Intel Xeon).", "Our DFT code, r²SCAN+SOC single point with density of states (4 atoms, 2,000 k-points): 29 s on 16 vCPUs (Intel Xeon).", "Together these used 24 vCPU-minutes."]}}